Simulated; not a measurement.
{"formula": "RuGe", "space_group": "Pnma", "property": "optical response and colour of a metal", "method": {"name": "r²SCAN", "program": "dft", "known_error": "In our tests on 21 metals, its reflectance near 633 nm missed the measured one by 4 percentage points in the median, but by 19 to 28 in copper, TiN and AuAl₂, and in an earlier test by 38 in VN."}, "notes": ["The spectrum is that of independent particles, without local fields or spin–orbit coupling. The free electrons' damping isn't calculated, but taken as 0.1 eV. The transitions between bands are smeared by 0.1 eV, and their lifetimes, which would smooth peaks and dips, are left out.", "A reflectance is a flat surface's at normal incidence, and the colour is that of its mirror reflection in daylight. They and ε are means over polarisations. The film is free-standing and has that mean ε, and the sunlight is AM1.5G. The sphere is far smaller than the wavelength, and a value for a range is a mean over photon energy.", "The lowest plasmon is taken as the first energy at which ε₁ rises through zero with an ε₂ under 2, or under 5 if that zero is sharp. The strongest peak of energy loss can lie far higher. Over 8 eV ε₁ often grazes zero, so the plasmon can be many eV wide, and another zero could have counted. Its energy hasn't been tested against measurement."], "caution": "The crystal's structure or ground state is in some doubt; see the notes after the results.", "values": {"unscreened_plasma_energy_of_free_electrons_eV": 3.33, "least_unscreened_plasma_energy_over_polarisations_eV": 3.1, "polarisation_of_plasmon_and_onset": "along c", "lowest_plasmon_eV": 21.23, "interband_onset_eV": null, "reflectance_percent": {"450 nm": 49, "550 nm": 48, "633 nm": 48, "650 nm": 49}, "permittivity_at_633_nm": {"ε1": 8.5, "ε2": 19}, "interband_ε2": {"0.5 eV": 22, "0.75 eV": 16, "1 eV": 19, "1.25 eV": 22, "1.5 eV": 21, "2 eV": 19, "3 eV": 14, "5 eV": 12}, "colour_CIELAB": {"L*": 75, "a*": 0, "b*": -1, "C*": 1}, "sunlight_absorbed_by_an_opaque_piece_percent": 50, "daylight_through_a_10_nm_film_percent": 23, "width_of_hyperbolic_range_eV": 0.0, "absorption_of_a_small_sphere_in_water_um2_per_um3": {"400 to 700 nm": 12, "700 to 1350 nm": 4.2}, "mean_interband_ε2_from_800_to_2500_nm": 19}, "structure": {"cell": {"a": 5.929, "b": 3.074, "c": 6.455}, "sites": [["Ru", "4c", 0.0085, 0.25, 0.1968], ["Ge", "4c", 0.1901, 0.25, 0.5562]], "relaxed_in": "r²SCAN", "starting_structure": "a calculated one from the Alexandria database"}, "ground_state": {"method": "r²SCAN", "program": "dft", "energy_above_hull_meV_per_atom": 56, "magnetic_order": "none"}, "notes_on_the_results": {"notes": ["The free electrons' plasma energy is 3.33 eV (3.1 along a, 3.4 along b and 3.4 along c). The plasmon is given for light polarised along c, where the crystal conducts best. That polarisation's ε₁ first rises through zero at 0.71 eV, but with an ε₂ of 32 that is too damped to count as a plasmon. The lowest zero that is sharp, or has little loss, is the plasmon at 21.23 eV.", "Up to 8 eV, the mean ε₂ of the transitions between bands has local peaks of 22 at 1.6 eV and 13 at 6.6 eV. For light polarised along c, the ε₂ of the transitions between bands is already over 1 at 0.3 eV, the lowest energy that is looked at, so no onset is given. A clear window, in which it stays under 1 just above the plasmon, is looked for only where the plasmon lies under 5 eV.", "At 633 nm, depending on the polarisation, it reflects 43% along a, 49% along b and 53% along c, a contrast of 9 points by the unrounded values.", "The absorption of a small sphere of it in water has no strong, clear peak between 0.5 and 5 eV, but rises to 32 μm² per μm³ by 5 eV. The sphere's plasmon needs ε₁ near −3.5 and a small ε₂.", "From 2.60 eV to 3.17 eV, ε₁ is negative for one polarisation and positive for another, and that is the widest of several such stretches. But to count as hyperbolic it has to be larger in size than ε₂ in both, and no such range is 0.05 eV wide. Within that stretch it comes nearest at 2.88 eV, where ε is 12 + 15i along a, 0.61 + 9.8i along b and −3.6 + 19i along c.", "The remaining notes are on the crystal's structure and ground state.", "Another structure of this formula, one from the Materials Project in space group P2_13, lies 49 meV per atom below the crystal."]}, "run_times": {"this_property": ["r²SCAN single point with independent-particle optics (8 atoms, 500 k-points, 119 bands, k·p interpolation between the k-points): 1.8 min on 4 vCPUs (AMD EPYC)."]}}